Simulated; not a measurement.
{"formula": "Tl2PaCl6", "space_group": "P2_1/c", "property": "magnetic ordering temperature, exchange couplings and magnons", "method": {"name": "r²SCAN+rVV10 fit to collinear orders' energies, with a classical Monte Carlo", "program": "The DFT code and UppASD 6.0.2", "known_error": "Our tests had too few crystals with such spins to give its error."}, "notes": ["These values belong to the calculated collinear order, which may well not be the real one, and another order would have others.", "The couplings are from the energies of collinear orders, with the relaxed crystal held. 13 runs were made, in cells of up to 36 atoms. The k-meshes have 12 to 24 points.", "The Curie–Weiss temperature is much rougher than an ordering temperature, and can have the wrong sign where couplings compete.", "With the same couplings, quantum spins S would have mean-field and Curie–Weiss temperatures (S + 1)/S times as large as these classical ones.", "The remaining notes are on the crystal's structure and ground state.", "Few compounds of Pa have been made, so a missing competing phase is likelier than usual.", "A partly filled 5f shell has several states in r²SCAN, and a calculation can end in one that is up to 0.1 eV per atom above the lowest, with another gap and another ranking of the magnetic orders.", "r²SCAN puts the filled 5f levels of protactinium too high and the empty ones too low, so the real gap may be much wider than r²SCAN's, as it was by 1.5 to 2 eV in our tests of three dioxides.", "With spin–orbit coupling a gap in r²SCAN+rVV10 is usually too narrow, so it needn't be nearer the real one than the gap without.", "r²SCAN+rVV10 can choose the wrong magnetic order, or give one to a crystal that really has none."], "caution": "Some of these results are doubtful; see the notes after them.", "structure": {"cell": {"a": 7.184, "b": 7.418, "c": 12.395, "beta": 124.42}, "sites": [["Tl", "4e", 0.2699, 0.0623, 0.7531], ["Pa", "2a", 0, 0, 0], ["Cl", "4e", 0.1788, 0.0081, 0.2536], ["Cl", "4e", 0.2355, 0.7058, 0.0351], ["Cl", "4e", 0.3356, 0.2014, 0.0368]], "relaxed_in": "r²SCAN+rVV10", "starting_structure": "a calculated one from the Alexandria database"}, "values": {"neel_temperature_K": null}, "ground_state": {"method": "r²SCAN+rVV10", "program": "dft", "energy_above_hull_meV_per_atom": 0, "magnetic_order": "antiferromagnetic", "kind_of_order_is_decided_in_this_method": false}, "notes_on_the_results": {"notes": ["Because of the f moments of Pa, none of the figures below is given as a value.", "They are fitted to E = −Σ J e·e over pairs of unit vectors, so a positive J favours parallel spins. There are 4 couplings, out to 7.4 Å, which take in those of longer bonds. The fit misses the energies by 0.00 meV per spin, where those energies span 0.12 meV per spin. The spins are Pa 1.0 μB, by the orders' net moments. Spin–orbit coupling is left out, and the functional describes the f moments of Pa badly, so what follows may be far from the truth.", "The chief couplings in meV, each with the first atom's number of such neighbours and how their spins lie: Pa–Pa 0.00 (2 at 7.18 Å, parallel), −0.02 (4 at 7.22 Å, opposed), −0.01 (4 at 7.31 Å, opposed), −0.01 (2 at 7.42 Å, parallel).", "All of one atom's couplings add up to: Pa +0.10 meV. In such a sum each counts as positive where it favours this order. In the model, parallel spins lie 0.12 meV per spin above this order, with the structure held.", "In the model this order is stable against every small turn, so no spiral, canting or other order lies lower.", "In a classical Monte Carlo (UppASD) it orders at 0.27 K, against 0.38 K in mean field. The Curie–Weiss temperature is −0.53 K for these classical spins.", "Magnons, by UppASD's linear spin-wave theory without anisotropy: their band is 0.24 meV wide, and long waves travel at 0.18 km/s in the fastest direction and 0.07 in the slowest.", "The remaining notes are on the crystal's structure and ground state.", "The crystal's relaxation moved far from the starting structure.", "The ground state's moments on protactinium are the spins alone, without the orbital moments that spin–orbit coupling brings. The real moments on protactinium, and their order, may be quite different, or they may vanish.", "The magnetic order is undecided, since the lowest states are too close to rank with confidence. The spins lie 7.2 Å or more apart and hardly couple, so they would be paramagnetic at all but the lowest temperatures.", "The gap depends on the order: in r²SCAN+rVV10 and on the same k-points, another state, with a net moment of 1.0 μB per formula unit, has a gap that is 0.07 eV narrower."]}, "run_times": {"this_property": ["r²SCAN+rVV10 single point, 13 runs (spin-polarised): from 11 s to 35 s (both of those: 36 atoms, 12 k-points) on 16 vCPUs, summing to 4.8 min.", "UppASD, classical Heisenberg Monte Carlo temperature scan with the model's ground state and spin waves (2 spins and 12 couplings per cell, supercells of some thousands of spins): 16 s on 16 vCPUs (AMD EPYC).", "Together these used 81 vCPU-minutes."]}}